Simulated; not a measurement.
{"subject": "Segregation of Zn to the coincidence interface of Ru(0001) with Ti(0001)", "series": ["Guests at the coincidence interface of Ru(0001) with Ti(0001), in which the guest changes", "Zn at the interfaces of Ru (hcp), in which the other material or the faces that meet changes"], "method": "Plane-wave PAW r²SCAN, at a cutoff of 450 eV, with no spin–orbit coupling, zero-point energy or entropy. The periodic cell has 148 sites and one guest for every 1.01 nm² of the interface, 10.8 Å from its images. Its size is fixed, and its second interface, whose atoms are held, is 12.8 Å away across the Ru. The learned potential PET-MAD proposed forms at the interface from 27 starts. r²SCAN relaxed 7 of those forms, mostly the likeliest to be lowest. The perfect crystal, in a cell of 96 sites, was searched likewise. The starts had the guest both on sites and in holes, and an atom that it replaces goes to the perfect crystal. A guest beside a vacancy wasn't tried, and a large one may lie lower there. Nor was it tried on the sites of the Ti or inside that, where it may lie lower. Relaxations ran to 0.015 eV/Å, looser than the program's default, on 4 k-points with a Gaussian smearing of 0.25 eV. Each energy is a single point on 25 k-points, at a smearing of 0.15 eV, with a search for lower electronic states, extrapolated to no smearing. In those the program solves a few k-points and interpolates to the rest, which isn't its default, and the search's trials take a coarser mesh. The other cells' meshes are about as dense. The other methods are such single points on r²SCAN's lowest structures, scaled to their own volume of Ru: PBEsol (360 eV, lengths × 0.9954) and RPBE (360 eV, lengths × 1.0116). Neighbours are an element's atoms up to 1.25 times as far as its nearest. A Bader charge is left out where the program warned that the basins are ill-defined. A segregation energy is a form's energy less that of the guest's lowest form in the perfect crystal, so a negative one means that the interface binds it. Whether the guest would dissolve or precipitate isn't tested.", "known_errors": "In our tests on 6 cases at interfaces, twice the area moved the lowest segregation energy by 0.04 eV on average (8% of the mean size, and at most 0.11 eV), and the change in the work of separation by 0.07 eV on average (8% of the mean size, and at most 0.18 eV). Harder searches on other potentials found a form over 0.05 eV lower, in the bulk or at the interface, in none of 20 random cases, and on the faces in 4 of 20. None of those tests had a compound wire or SiO2. ", "lab_check": "Too few measurements could be compared to pass or fail our segregation energies at interfaces. Against the only one, a loosely measured enthalpy at Al's interface with Al₂O₃, r²SCAN bound the guest too weakly, by 57% of the measured size.", "clean_interface": {"method": "r²SCAN", "surface_cells_of_wire_and_partner": [16, 13], "angle_between_their_shortest_lattice_vectors_deg": 13.9, "wire_strain_percent": 0, "partner_principal_strains_percent": [2.2, 2.2], "wire_thickness_A": 12.8, "partner_thickness_A": 9.0, "wire_atoms_in_a_full_layer": 16, "wire_atoms_added_at_the_interface": 0, "wires_outer_layers": [{"atoms": 16, "spacing_from_the_partners_first_layer_A": 2.14}], "pairs_across_the_interface": {"Ru-Ti": {"shortest_A": 2.32, "within_3.67_A": {"pairs_per_nm2": 53.3, "mean_A": 2.91}}}, "work_of_separation_J_m2": 5.01, "work_of_parting_one_layer_within_the_wire_J_m2": 4.37, "found_by": "learned potentials' searches over translations and the number of the wire's atoms, with the lowest forms relaxed in r²SCAN. The orientation and termination were chosen, and the interface was kept sharp."}, "in_the_perfect_crystal": [{"form": "in place of Ru", "r²SCAN": {"site_without_the_guest": {"neighbours": "12 Ru at a mean 2.67 Å", "Voronoi_volume_A3": 13.5}, "guest_to_neighbours_A": {"Ru": [2.67, 2.67, 2.67, 2.67, 2.67, 2.67, 2.72, 2.72, 2.72, 2.72, 2.72, 2.72]}, "guest_Voronoi_volume_A3": 13.8, "largest_move_of_the_host_A": 0.03, "guest_Bader_charge_e": 0.32}}], "at_the_interface": [{"form": "in place of Ru, 1.1 Å from the plane", "such_places_per_nm2": 2.96, "r²SCAN": {"site_without_the_guest": {"neighbours": "3 Ti at a mean 2.77 Å and 9 Ru at a mean 2.69 Å", "Voronoi_volume_A3": 13.9}, "guest_to_neighbours_A": {"Ru": [2.63, 2.64, 2.65, 2.68, 2.68, 2.69, 2.72, 2.74, 2.8], "Ti": [2.74, 2.76, 2.93]}, "guest_Voronoi_volume_A3": 14.2, "largest_move_of_the_host_A": 0.17}}, {"form": "in place of Ru, 1.1 Å from the plane (the roomiest site)", "such_places_per_nm2": 2.96, "r²SCAN": {"site_without_the_guest": {"neighbours": "1 Ti at a mean 2.32 Å and 9 Ru at a mean 2.68 Å", "Voronoi_volume_A3": 14.0}, "guest_to_neighbours_A": {"Ti": [2.49], "Ru": [2.52, 2.56, 2.6, 2.68, 2.69, 2.71, 2.71, 2.71, 2.77]}, "guest_Voronoi_volume_A3": 14.1, "largest_move_of_the_host_A": 0.15}}, {"form": "in place of Ru, 1.1 Å from the plane", "such_places_per_nm2": 0.99, "r²SCAN": {"site_without_the_guest": {"neighbours": "9 Ru at a mean 2.69 Å and 3 Ti at a mean 2.73 Å", "Voronoi_volume_A3": 13.9}, "guest_to_neighbours_A": {"Ru": [2.65, 2.65, 2.65, 2.7, 2.7, 2.7, 2.77, 2.77, 2.77], "Ti": [2.77, 2.78, 2.78]}, "guest_Voronoi_volume_A3": 14.3, "largest_move_of_the_host_A": 0.04}}, {"form": "in place of Ru, 3.2 Å from the plane", "such_places_per_nm2": 2.96, "r²SCAN": {"site_without_the_guest": {"neighbours": "12 Ru at a mean 2.68 Å", "Voronoi_volume_A3": 13.5}, "guest_to_neighbours_A": {"Ru": [2.66, 2.67, 2.68, 2.68, 2.68, 2.69, 2.7, 2.7, 2.71, 2.72, 2.73, 2.78]}, "guest_Voronoi_volume_A3": 13.9, "largest_move_of_the_host_A": 0.11}}, {"form": "in place of Ru, 3.2 Å from the plane", "such_places_per_nm2": 2.96, "r²SCAN": {"site_without_the_guest": {"neighbours": "12 Ru at a mean 2.68 Å", "Voronoi_volume_A3": 13.6}, "guest_to_neighbours_A": {"Ru": [2.64, 2.67, 2.69, 2.69, 2.7, 2.72, 2.72, 2.72, 2.73, 2.73, 2.75, 2.76]}, "guest_Voronoi_volume_A3": 14.1, "largest_move_of_the_host_A": 0.15, "guest_Bader_charge_e": 0.34}}, {"form": "in place of Ru, 3.2 Å from the plane", "such_places_per_nm2": 2.96, "r²SCAN": {"site_without_the_guest": {"neighbours": "12 Ru at a mean 2.67 Å", "Voronoi_volume_A3": 13.5}, "guest_to_neighbours_A": {"Ru": [2.66, 2.67, 2.68, 2.69, 2.69, 2.7, 2.7, 2.7, 2.71, 2.72, 2.73, 2.75]}, "guest_Voronoi_volume_A3": 13.9, "largest_move_of_the_host_A": 0.1, "guest_Bader_charge_e": 0.33}}, {"form": "in place of Ru, 3.3 Å from the plane (the tightest site)", "such_places_per_nm2": 0.99, "r²SCAN": {"site_without_the_guest": {"neighbours": "12 Ru at a mean 2.66 Å", "Voronoi_volume_A3": 13.4}, "guest_to_neighbours_A": {"Ru": [2.61, 2.61, 2.61, 2.63, 2.64, 2.64, 2.71, 2.71, 2.72, 2.74, 2.75, 2.75]}, "guest_Voronoi_volume_A3": 13.5, "largest_move_of_the_host_A": 0.08, "guest_Bader_charge_e": 0.34}}], "cohesion": {"method": "The cell is parted between its two materials by 13 Å of vacuum, with a dipole correction, and relaxed. The change in the work of separation is the guest's energy on the faces less that in its lowest form at the interface (Rice and Wang's measure), so a positive one strengthens it and a negative one embrittles it. This is ideal brittle parting, with no plasticity, and it matters only as far as the guest gathers there. r²SCAN relaxed 6 of the potential's forms on the faces. The two materials stay joined at the cell's second interface.", "lab_check": "This sort missed its lab check, of the sign of a guest's effect on adhesion. With the guest in the lowest form that counted on either face, r²SCAN (in some cases r²SCAN+rVV10) had the right sign in 12 of 13 cases where it lowers a measured adhesion, and in 6 of 11 where it raises one (3 of 11 before we found values on oxides' faces unsound, and stopped counting them). With the guest kept on the wire's face those were 9 of 13 and 9 of 11. Most of the measurements are loose, and a bare face can be far more reactive than a real one.", "doubts": ["Some of these results are doubtful; see the notes after them."], "with_the_guest_on_the_face_of_the_wire": {"form": "in place of Ru, 0.2 Å beyond the outermost plane of the face of Ru", "r²SCAN": {"site_without_the_guest": {"neighbours": "9 Ru at a mean 2.66 Å"}, "guest_to_neighbours_A": {"Ru": [2.75, 2.75, 2.75, 2.75, 2.75, 2.75, 2.77, 2.77, 2.77]}, "largest_move_of_the_host_A": 0.04, "guest_Bader_charge_e": 0.24, "change_in_work_function_eV": -0.05, "segregation_energy_eV": -1.27}, "change_in_work_of_separation_eV_per_guest": {"r²SCAN": -0.72, "PBEsol": -0.74, "RPBE": -0.74}, "at_this_coverage": {"r²SCAN": {"J_m2": -0.11, "percent_of_the_clean_work": -2.3}}, "agreement": "The methods agree on the sign. In r²SCAN, PBEsol and RPBE it lowers the work of separation of the interface. They span 0.02 eV, or 3% of the largest."}, "with_the_guest_on_the_face_of_the_other_material": {"form": "added, 1.9 Å beyond the outermost plane of the face of Ti", "r²SCAN": {"guest_to_neighbours_A": {"Ti": [2.64, 2.64, 2.65]}, "largest_move_of_the_host_A": 0.1, "change_in_work_function_eV": 0.04}, "change_in_work_of_separation_eV_per_guest": {"r²SCAN": -0.03}, "at_this_coverage": {"r²SCAN": {"J_m2": 0.0, "percent_of_the_clean_work": -0.1}}}, "notes_on_the_results": {"doubts": ["In r²SCAN, PBEsol and RPBE, on the faces, the cell without the guest is magnetic, and the guest can change its moments.", "The clean Ru parts more easily within itself, so this isn't where the joint would break, and its own atoms may also gain by staying on the other face."]}}, "structure": {"about": "The lowest form at the interface, relaxed in r²SCAN, in Å, from the guest outwards. The interface is normal to z.", "cell": [[10.817, 0.0, 0.0], [-5.408, 9.368, 0.0], [-5.408, 3.123, 21.861]], "atoms": "Zn 0.00 0.00 0.00; Ru 1.33 -0.75 -2.14; Ru -1.33 -2.28 0.06; Ru -1.39 -0.72 -2.14; Ru -0.02 1.60 -2.15; Ru 2.68 0.05 0.05; Ru -1.39 2.31 0.04; Ru 1.33 2.38 0.09; Ti -1.61 0.20 2.20; Ru 1.42 -2.35 0.04; Ti 1.35 0.97 2.20; Ru -2.80 0.04 0.11; Ti 0.39 -1.96 2.15; Ru -0.02 -3.06 -2.14; Ru 2.67 1.60 -2.11; Ru -2.74 1.59 -2.13; Ti -0.79 3.19 2.17; Ti 3.40 -1.17 2.16; Ru -0.03 0.04 -4.23; Ti -2.51 -2.68 2.16; Ti 0.07 -0.30 4.46; Ru 0.07 -4.60 -0.05; Ru 4.02 -0.76 -2.12; Ru -2.72 -3.06 -2.12; Ru 2.69 -3.10 -2.14; Ru 0.02 4.67 0.04; Ru -4.10 -0.73 -2.12; Ru -1.35 3.93 -2.15; Ru 3.99 2.44 0.02; Ru -4.08 -2.29 0.01; Ru 1.35 3.95 -2.12; Ru 4.04 -2.36 0.05; Ti -3.55 2.38 2.18; Ru -4.17 2.38 -0.06; Ti 2.04 3.78 2.16; Ti -4.46 -0.55 2.18; Ru 1.33 -2.30 -4.25; Ru -1.38 -2.29 -4.24; Ru 2.68 0.05 -4.24; Ru 1.33 2.39 -4.24; Ru -2.74 0.04 -4.24; Ru -1.37 2.38 -4.24; Ti 2.51 -3.95 2.18; Ti -2.00 1.86 4.49; Ti 0.86 2.60 4.50; Ru 5.30 0.04 0.04; Ru -2.66 -4.58 0.05; Ru -2.68 4.59 0.00; Ti 2.97 0.44 4.50; Ti -2.85 -1.02 4.49; Ti -0.77 -3.17 4.45; Ti 2.14 -2.41 4.48; Ru -4.07 3.94 -2.17; Ru -5.46 1.59 -2.16; Ru 4.03 -2.30 -4.23; Ru -0.03 -4.63 -4.25; Ru 4.02 2.38 -4.24; Ru -4.08 2.38 -4.26; Ru 5.39 -3.10 -2.10; Ru 1.32 -0.73 -6.39; Ru -1.37 -0.73 -6.39; Ru -0.03 1.61 -6.39; Ti -1.20 4.76 4.45; Ti -4.91 1.16 4.46; Ti 5.45 -3.35 2.15; Ru 5.37 0.03 -4.24; Ru 2.69 -4.64 -4.25; Ti 5.04 -1.73 4.45; Ti -1.57 0.15 6.77; Ti -3.69 -3.89 4.45; Ti 1.31 0.87 6.79; Ti -6.51 1.57 2.19; Ti 0.46 -2.04 6.75; Ru -0.03 -3.08 -6.39; Ru 2.68 1.61 -6.39; Ru -2.72 1.62 -6.39; Ti -4.11 4.03 4.44; Ti -0.81 3.08 6.76; Ru 2.66 -3.07 -6.40; Ru 4.03 -0.72 -6.39; Ti 3.39 -1.27 6.78; Ti -2.43 -2.75 6.78; Ti -5.93 4.46 2.17; Ti -3.66 2.31 6.74; Ru -6.78 3.96 -2.15; Ti -4.51 -0.55 6.78; Ru 5.39 -4.64 -4.23; Ru 6.74 -2.29 -4.24; Ru 1.32 -5.41 -6.39; Ru -0.03 0.05 -8.50; Ru 5.38 1.62 -6.39; Ru 5.37 -3.07 -6.37; Ru -2.71 0.07 -8.48; Ru -1.39 -2.30 -8.49; Ru 1.30 -2.29 -8.52; Ru 2.68 0.06 -8.51; Ru 1.32 2.40 -8.51; Ru -1.37 2.42 -8.52; Ti -7.06 3.30 4.47; Ti -2.86 5.23 6.73; Ti 0.11 -0.53 9.06; Ru 4.02 -5.41 -6.40; Ru 6.74 -0.72 -6.38; Ti 5.46 -3.44 6.78; Ti -2.01 1.70 9.06; Ti 0.73 2.58 9.06; Ti -6.54 1.62 6.75; Ti -2.83 -1.15 9.07; Ti 3.11 0.49 9.06; Ru 4.01 -2.27 -8.48; Ti 2.25 -2.46 9.06; Ru -0.04 -4.64 -8.52; Ti -0.77 -3.33 9.08; Ru 4.04 2.38 -8.52; Ru -4.07 2.40 -8.52; Ti -5.78 4.47 6.73; Ru 2.67 -4.61 -8.52; Ru 5.40 0.06 -8.49; Ru 8.08 -4.63 -4.23; Ti -1.25 4.75 9.08; Ti -4.84 1.13 9.08; Ti -4.09 3.97 9.00; Ru 6.73 -5.42 -6.39; Ru 8.09 -3.08 -6.38; Ru -1.34 -0.77 -10.65; Ru 1.33 -0.69 -10.67; Ru -0.01 1.61 -10.67; Ti -5.70 -1.75 9.07; Ru 5.37 -4.61 -8.49; Ru 6.73 -2.28 -8.47; Ru 2.64 1.62 -10.67; Ru -2.67 1.62 -10.68; Ru -0.09 -3.11 -10.69; Ru 2.64 -3.00 -10.68; Ru 4.05 -0.65 -10.65; Ti -8.68 3.75 6.78; Ti -7.10 3.31 9.06; Ru 1.32 -5.40 -10.64; Ru 5.44 1.60 -10.69; Ru 5.35 -2.95 -10.59; Ru 4.01 -5.33 -10.69; Ru 8.08 -4.65 -8.48; Ru 9.44 -5.42 -6.39; Ru 6.83 -0.74 -10.59; Ru 8.01 -3.13 -10.59; Ru 6.66 -5.41 -10.65; Ti -9.15 5.44 9.07; Ru 9.40 -5.45 -10.68"}, "run_times": ["relaxations with the learned potential PET-MAD, which propose the guest's sites, 3 runs (96 to 148 atoms): 134 to 169 s each on 16 vCPUs (AMD EPYC, Intel Xeon).", "r²SCAN relaxation, 12 runs (96 to 148 atoms): 79 to 701 s each on 8 vCPUs (AMD EPYC, Intel Xeon).", "r²SCAN single point, with a search for lower electronic states, in the DFT code, 2 runs (96 atoms): 659 to 870 s each on 8 vCPUs (AMD EPYC).", "PBEsol stresses of the perfect crystal, for its lattice, in the DFT code (2 atoms): 13 s on 16 vCPUs (AMD EPYC).", "PBEsol single point, with a search for lower electronic states, in the DFT code, 2 runs (96 atoms): 295 to 427 s each on 8 vCPUs (AMD EPYC).", "RPBE stresses of the perfect crystal, for its lattice, in the DFT code (2 atoms): 13 s on 16 vCPUs (AMD EPYC).", "RPBE single point, with a search for lower electronic states, in the DFT code, 2 runs (96 atoms): 255 to 439 s each on 8 vCPUs (AMD EPYC).", "r²SCAN single point, with a search for lower electronic states, in the DFT code, 8 runs (148 atoms): 1,336 to 4,508 s each on 16 vCPUs (AMD EPYC, Intel Xeon).", "PBEsol single point, with a search for lower electronic states, in the DFT code, 3 runs (148 to 149 atoms): 34 to 43 s each on one H100.", "PBEsol single point, with a search for lower electronic states, in the DFT code (148 atoms): 884 s on 16 vCPUs (Intel Xeon).", "RPBE single point, with a search for lower electronic states, in the DFT code, 3 runs (148 to 149 atoms): 30 to 34 s each on one H100.", "RPBE single point, with a search for lower electronic states, in the DFT code (148 atoms): 2,495 s on 16 vCPUs (Intel Xeon).", "r²SCAN relaxation (148 atoms): 23 s on one H200.", "r²SCAN relaxation, 3 runs (148 to 149 atoms): 908 to 3,923 s each on 16 vCPUs (Intel Xeon 6975P-C).", "r²SCAN relaxation, 4 runs (148 to 149 atoms): 29 to 86 s each on one H100.", "r²SCAN single point, with a search for lower electronic states, in the DFT code (148 atoms): 45 s on one H200.", "r²SCAN single point, with a search for lower electronic states, in the DFT code, 2 runs (148 to 149 atoms): 54 to 57 s each on one H100.", "PBEsol single point, with a search for lower electronic states, in the DFT code (148 atoms): 1,338 s on 32 vCPUs (Intel Xeon).", "RPBE single point, with a search for lower electronic states, in the DFT code (148 atoms): 886 s on 32 vCPUs (Intel Xeon)."]}